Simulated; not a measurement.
{"formula": "Na4ZnCr3O8", "space_group": "R-3m", "property": "Bader charges", "method": {"name": "r²SCAN+U (U = 1 eV on Cr), with Bader's analysis of the density", "program": "our DFT code", "known_error": "In our tests on over 100 crystals, our DFT code's and VASP's mean charges of an element differed by 0.01 e in the median, and by about 0.3 e at most, in perchlorates, where our DFT code's match a calculation with all the electrons."}, "notes": ["A Bader charge is not an oxidation state: in a salt it's usually smaller, and in an alloy it also counts how the atoms share the space.", "Our own script averages the atoms' charges, and gives any maximum of the density on a bond between two like atoms of a non-metal or metalloid to those atoms.", "Electrons between the atoms, as in an electride, count as an atom's unless the density has a maximum there.", "The remaining notes are on the crystal's structure and ground state.", "r²SCAN+U can choose the wrong magnetic order, or give one to a crystal that really has none."], "caution": "The crystal's structure or ground state is in some doubt; see the notes after the results.", "structure": {"cell": {"a": 5.99, "c": 15.813}, "sites": [["Na", "3a", 0, 0, 0], ["Na", "9e", 0.5, 0, 0], ["Zn", "3b", 0, 0, 0.5], ["Cr", "9d", 0.5, 0, 0.5], ["O", "6c", 0, 0, 0.2334], ["O", "18h", 0.1584, 0.8416, 0.1007]], "relaxed_in": "r²SCAN+U (U = 1 eV on Cr)", "starting_structure": "a calculated one from the Alexandria database"}, "values": {"mean_charges_e": {"Na": 0.86, "Zn": 1.34, "Cr": 1.89, "O": -1.31}, "mean_basin_volumes_Å3": {"Na": 7.5, "Zn": 8.6, "Cr": 7.6, "O": 12.8}}, "ground_state": {"method": "r²SCAN+U", "program": "our DFT code", "energy_above_hull_meV_per_atom": 37, "magnetic_order": "ferromagnetic"}, "notes_on_the_results": {"notes": ["The remaining notes are on the crystal's structure and ground state.", "The crystal's relaxation began in space group C2/m with 16 atoms in the primitive cell, and ended within 0.03 Å of the higher symmetry of space group R-3m.", "The ground state's Fermi level lies about 0.2 eV below a gap of about 2.6 eV, with 1 hole between them for every 16 atoms.", "The crystal comes out as a metal with its U, which suits insulators: a U favours moments, and an order of charges or orbitals that would open a gap can be missed."]}, "run_times": {"this_property": ["Our DFT code, r²SCAN+U single point with Bader charges (16 atoms, 1,568 k-points, spin-polarised): 2.8 min on 16 vCPUs (Intel Xeon)."]}}